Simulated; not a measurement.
{"series": "Core levels after adsorption of InMe3 on bare HfO₂", "what_changes": "its form and face", "about": "These values are gathered from the members' own records, and the series may have further members that aren't given here. A pair of members is compared in the methods that have both. The methods disagree on it if two put it in opposite orders, each by more than any stated margin, and it's otherwise too close to tell if one is within that margin. Signs are counted likewise. A percentage is null where the mean size is within the margin. Agreement between methods doesn't show that they're right.", "quantities": [{"quantity": "In 3d5/2 binding energy from the clean face's vacuum level, in eV", "methods_and_checks": ["Plane-wave PAW DFT in VASP 6.6.1, as the difference of total energies with and without a core hole, corrected on a surface for the hole's periodic images. Each functional takes the same structure, which r²SCAN+rVV10 in our DFT code relaxed, mostly from a learned potential's proposal. Each element's binding energies are tied to one measured line, so the functionals' agreement on their size shows little, and it's their changes between members that test them. The runs have a frozen core, and on our test molecules r²SCAN's 2p shifts of Al, Si, P and S were on average 6 to 7% larger than all-electron PySCF's, by up to 0.6 eV, and some metals' were off by as large a share or more. A small shift whose initial- and final-state parts nearly cancel can be off by a larger one. A member with unlike atoms of an element gives the sort that its note names. Unless the quantity names an element, that atom can be of another element from one member to the next, as the one that binds comes first. Outside metals each face has its own zero, its vacuum level, so a change of binding energy between faces includes that of their potentials, and spectra wouldn't show it as it stands. Members can differ in their site and coverage, and their own records have the known errors."], "members": [{"member": "bare monoclinic HfO₂(-111)", "note": "3d5/2 of In in InMe3, bonded to 3 C, and to O of the surface; its sort is unchecked against measurements", "r²SCAN": 449.1, "HSE06": 449.1, "PBEsol": 449.09}, {"member": "bare monoclinic HfO₂(001)", "note": "3d5/2 of In in InMe3, bonded to 3 C, and to O of the surface; its sort is unchecked against measurements", "r²SCAN": 450.2, "HSE06": 450.23, "PBEsol": 450.12}], "agreement": {"margin": 0.1, "all methods": {"on_each_member's_sign": {"agree": 2, "disagree": 0}, "on_each_pair's_order": {"agree": 1, "disagree": 0}}, "HSE06 against r²SCAN": {"on_each_member's_sign": {"agree": 2, "disagree": 0}, "on_each_pair's_order": {"agree": 1, "disagree": 0}, "mean_difference": 0.015, "mean_absolute_difference_as_percent_of_the_mean_size": 0.0, "mean_absolute_difference_in_changes_between_members_as_percent_of_their_mean_size": 2.7}, "PBEsol against r²SCAN": {"on_each_member's_sign": {"agree": 2, "disagree": 0}, "on_each_pair's_order": {"agree": 1, "disagree": 0}, "mean_difference": -0.045, "mean_absolute_difference_as_percent_of_the_mean_size": 0.0, "mean_absolute_difference_in_changes_between_members_as_percent_of_their_mean_size": 6.4}}}, {"quantity": "shift from free InMe3's In bonded to 3 C, in eV", "methods_and_checks": ["Plane-wave PAW DFT in VASP 6.6.1, as the difference of total energies with and without a core hole, corrected on a surface for the hole's periodic images. Each functional takes the same structure, which r²SCAN+rVV10 in our DFT code relaxed, mostly from a learned potential's proposal. Each element's binding energies are tied to one measured line, so the functionals' agreement on their size shows little, and it's their changes between members that test them. The runs have a frozen core, and on our test molecules r²SCAN's 2p shifts of Al, Si, P and S were on average 6 to 7% larger than all-electron PySCF's, by up to 0.6 eV, and some metals' were off by as large a share or more. A small shift whose initial- and final-state parts nearly cancel can be off by a larger one. A member with unlike atoms of an element gives the sort that its note names. Unless the quantity names an element, that atom can be of another element from one member to the next, as the one that binds comes first. Outside metals each face has its own zero, its vacuum level, so a change of binding energy between faces includes that of their potentials, and spectra wouldn't show it as it stands. Members can differ in their site and coverage, and their own records have the known errors."], "members": [{"member": "bare monoclinic HfO₂(-111)", "note": "3d5/2 of In in InMe3, bonded to 3 C, and to O of the surface; counted from free InMe3's In bonded to 3 C; its sort is unchecked against measurements", "r²SCAN": -1.39, "HSE06": -1.4, "PBEsol": -1.42}, {"member": "bare monoclinic HfO₂(001)", "note": "3d5/2 of In in InMe3, bonded to 3 C, and to O of the surface; counted from free InMe3's In bonded to 3 C; its sort is unchecked against measurements", "r²SCAN": -0.29, "HSE06": -0.27, "PBEsol": -0.38}], "agreement": {"margin": 0.1, "all methods": {"on_each_member's_sign": {"agree": 2, "disagree": 0}, "on_each_pair's_order": {"agree": 1, "disagree": 0}}, "HSE06 against r²SCAN": {"on_each_member's_sign": {"agree": 2, "disagree": 0}, "on_each_pair's_order": {"agree": 1, "disagree": 0}, "mean_difference": 0.005, "mean_absolute_difference_as_percent_of_the_mean_size": 1.8, "mean_absolute_difference_in_changes_between_members_as_percent_of_their_mean_size": 2.7}, "PBEsol against r²SCAN": {"on_each_member's_sign": {"agree": 2, "disagree": 0}, "on_each_pair's_order": {"agree": 1, "disagree": 0}, "mean_difference": -0.06, "mean_absolute_difference_as_percent_of_the_mean_size": 7.1, "mean_absolute_difference_in_changes_between_members_as_percent_of_their_mean_size": 5.5}}}, {"quantity": "C 1s binding energy from the clean face's vacuum level, in eV", "methods_and_checks": ["Plane-wave PAW DFT in VASP 6.6.1, as the difference of total energies with and without a core hole, corrected on a surface for the hole's periodic images. Each functional takes the same structure, which r²SCAN+rVV10 in our DFT code relaxed, mostly from a learned potential's proposal. Each element's binding energies are tied to one measured line, so the functionals' agreement on their size shows little, and it's their changes between members that test them. The runs have a frozen core, and on our test molecules r²SCAN's 2p shifts of Al, Si, P and S were on average 6 to 7% larger than all-electron PySCF's, by up to 0.6 eV, and some metals' were off by as large a share or more. A small shift whose initial- and final-state parts nearly cancel can be off by a larger one. A member with unlike atoms of an element gives the sort that its note names. Unless the quantity names an element, that atom can be of another element from one member to the next, as the one that binds comes first. Outside metals each face has its own zero, its vacuum level, so a change of binding energy between faces includes that of their potentials, and spectra wouldn't show it as it stands. Members can differ in their site and coverage, and their own records have the known errors."], "members": [{"member": "bare monoclinic HfO₂(-111)", "note": "1s of C in InMe3, bonded to 3 H and In, and to Hf of the surface; its sort is unchecked against measurements", "r²SCAN": 288.58, "HSE06": 288.63, "PBEsol": 288.68}, {"member": "bare monoclinic HfO₂(001)", "note": "1s of C in InMe3, bonded to 3 H and In, and to Hf of the surface; its sort is unchecked against measurements", "r²SCAN": 288.93, "HSE06": 289.01, "PBEsol": 289.0}], "agreement": {"margin": 0.1, "all methods": {"on_each_member's_sign": {"agree": 2, "disagree": 0}, "on_each_pair's_order": {"agree": 1, "disagree": 0}}, "HSE06 against r²SCAN": {"on_each_member's_sign": {"agree": 2, "disagree": 0}, "on_each_pair's_order": {"agree": 1, "disagree": 0}, "mean_difference": 0.065, "mean_absolute_difference_as_percent_of_the_mean_size": 0.0, "mean_absolute_difference_in_changes_between_members_as_percent_of_their_mean_size": 8.6}, "PBEsol against r²SCAN": {"on_each_member's_sign": {"agree": 2, "disagree": 0}, "on_each_pair's_order": {"agree": 1, "disagree": 0}, "mean_difference": 0.085, "mean_absolute_difference_as_percent_of_the_mean_size": 0.0, "mean_absolute_difference_in_changes_between_members_as_percent_of_their_mean_size": 8.6}}}, {"quantity": "shift from free InMe3's C bonded to 3 H and In, in eV", "methods_and_checks": ["Plane-wave PAW DFT in VASP 6.6.1, as the difference of total energies with and without a core hole, corrected on a surface for the hole's periodic images. Each functional takes the same structure, which r²SCAN+rVV10 in our DFT code relaxed, mostly from a learned potential's proposal. Each element's binding energies are tied to one measured line, so the functionals' agreement on their size shows little, and it's their changes between members that test them. The runs have a frozen core, and on our test molecules r²SCAN's 2p shifts of Al, Si, P and S were on average 6 to 7% larger than all-electron PySCF's, by up to 0.6 eV, and some metals' were off by as large a share or more. A small shift whose initial- and final-state parts nearly cancel can be off by a larger one. A member with unlike atoms of an element gives the sort that its note names. Unless the quantity names an element, that atom can be of another element from one member to the next, as the one that binds comes first. Outside metals each face has its own zero, its vacuum level, so a change of binding energy between faces includes that of their potentials, and spectra wouldn't show it as it stands. Members can differ in their site and coverage, and their own records have the known errors."], "members": [{"member": "bare monoclinic HfO₂(-111)", "note": "1s of C in InMe3, bonded to 3 H and In, and to Hf of the surface; counted from free InMe3's C bonded to 3 H and In; its sort is unchecked against measurements", "r²SCAN": -0.77, "HSE06": -0.76, "PBEsol": -0.79}, {"member": "bare monoclinic HfO₂(001)", "note": "1s of C in InMe3, bonded to 3 H and In, and to Hf of the surface; counted from free InMe3's C bonded to 3 H and In; its sort is unchecked against measurements", "r²SCAN": -0.42, "HSE06": -0.38, "PBEsol": -0.47}], "agreement": {"margin": 0.1, "all methods": {"on_each_member's_sign": {"agree": 2, "disagree": 0}, "on_each_pair's_order": {"agree": 1, "disagree": 0}}, "HSE06 against r²SCAN": {"on_each_member's_sign": {"agree": 2, "disagree": 0}, "on_each_pair's_order": {"agree": 1, "disagree": 0}, "mean_difference": 0.025, "mean_absolute_difference_as_percent_of_the_mean_size": 4.2, "mean_absolute_difference_in_changes_between_members_as_percent_of_their_mean_size": 8.6}, "PBEsol against r²SCAN": {"on_each_member's_sign": {"agree": 2, "disagree": 0}, "on_each_pair's_order": {"agree": 1, "disagree": 0}, "mean_difference": -0.035, "mean_absolute_difference_as_percent_of_the_mean_size": 5.9, "mean_absolute_difference_in_changes_between_members_as_percent_of_their_mean_size": 8.6}}}, {"quantity": "shift from the substrate's own line, of a surface atom that the species has changed, in eV", "methods_and_checks": ["Plane-wave PAW DFT in VASP 6.6.1, as the difference of total energies with and without a core hole, corrected on a surface for the hole's periodic images. Each functional takes the same structure, which r²SCAN+rVV10 in our DFT code relaxed, mostly from a learned potential's proposal. Each element's binding energies are tied to one measured line, so the functionals' agreement on their size shows little, and it's their changes between members that test them. The runs have a frozen core, and on our test molecules r²SCAN's 2p shifts of Al, Si, P and S were on average 6 to 7% larger than all-electron PySCF's, by up to 0.6 eV, and some metals' were off by as large a share or more. A small shift whose initial- and final-state parts nearly cancel can be off by a larger one. A member with unlike atoms of an element gives the sort that its note names. Unless the quantity names an element, that atom can be of another element from one member to the next, as the one that binds comes first. Outside metals each face has its own zero, its vacuum level, so a change of binding energy between faces includes that of their potentials, and spectra wouldn't show it as it stands. Members can differ in their site and coverage, and their own records have the known errors."], "members": [{"member": "bare monoclinic HfO₂(-111)", "note": "4f7/2 of surface Hf bonded to 6 O, and to C of the species; its sort is unchecked against measurements", "r²SCAN": 0.05, "HSE06": 0.07, "PBEsol": 0.04}, {"member": "bare monoclinic HfO₂(001)", "note": "4f7/2 of surface Hf bonded to 5 O, and to C of the species; its sort is unchecked against measurements", "r²SCAN": 0.02, "HSE06": 0.02, "PBEsol": 0.02}], "agreement": {"margin": 0.1, "all methods": {"on_each_member's_sign": {"agree": 0, "disagree": 0, "too_close_to_tell": 2}, "on_each_pair's_order": {"agree": 0, "disagree": 0, "too_close_to_tell": 1}}, "HSE06 against r²SCAN": {"on_each_member's_sign": {"agree": 0, "disagree": 0, "too_close_to_tell": 2}, "on_each_pair's_order": {"agree": 0, "disagree": 0, "too_close_to_tell": 1}, "mean_difference": 0.01, "mean_absolute_difference_as_percent_of_the_mean_size": null, "mean_absolute_difference_in_changes_between_members_as_percent_of_their_mean_size": null}, "PBEsol against r²SCAN": {"on_each_member's_sign": {"agree": 0, "disagree": 0, "too_close_to_tell": 2}, "on_each_pair's_order": {"agree": 0, "disagree": 0, "too_close_to_tell": 1}, "mean_difference": -0.005, "mean_absolute_difference_as_percent_of_the_mean_size": null, "mean_absolute_difference_in_changes_between_members_as_percent_of_their_mean_size": null}}}]}